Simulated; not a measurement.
{"series": "Ions by the loss of Me from MMe3(OMe), in the gas", "what_changes": "the central atom, M", "about": "These values are gathered from the members' own records, and the series may have further members that aren't given here. A pair of members is compared in the methods that have both. The methods disagree on it if two put it in opposite orders, each by more than any stated margin, and it's otherwise too close to tell if one is within that margin. Signs are counted likewise. A percentage is null where the mean size is within the margin. Agreement between methods doesn't show that they're right.", "quantities": [{"quantity": "the threshold at 0 K of dissociative attachment, with the electron on what is lost, in eV", "methods_and_checks": ["A threshold is the least energy that an electron has to bring for the parts at rest, with no barrier or resonance calculated, and a negative one means that the step gives out energy. Single points in PySCF, in a triple-zeta basis with diffuse functions (quadruple zeta for CCSD(T)), on ωB97X-D3(BJ) structures, with a shared spin–orbit shift and, unless the value is vertical, zero-point energy. A member may never have been made. Each ion has the lowest form that any start reached. Other isomers weren't searched for, and may lie lower. Thresholds of attachment aren't checked against measurements."], "members": [{"member": "e⁻ + SiMe3(OMe) → SiMe2(OMe) + CH3⁻", "ωB97M-V": 4.01, "PBE0-D3(BJ)": 3.9, "r²SCAN-D4": 3.78, "B2GP-PLYP-D3(BJ)": 3.94, "CCSD(T)": 3.93}, {"member": "e⁻ + GeMe3(OMe) → GeMe2(OMe) + CH3⁻", "ωB97M-V": 3.36, "PBE0-D3(BJ)": 3.38, "r²SCAN-D4": 3.25, "B2GP-PLYP-D3(BJ)": 3.42, "CCSD(T)": 3.41}, {"member": "e⁻ + SnMe3(OMe) → SnMe2(OMe) + CH3⁻", "ωB97M-V": 2.89, "PBE0-D3(BJ)": 2.9, "r²SCAN-D4": 2.74, "B2GP-PLYP-D3(BJ)": 2.92, "CCSD(T)": 2.92}], "agreement": {"margin": 0.05, "all methods": {"on_each_member's_sign": {"agree": 3, "disagree": 0}, "on_each_pair's_order": {"agree": 3, "disagree": 0}}, "PBE0-D3(BJ) against ωB97M-V": {"on_each_member's_sign": {"agree": 3, "disagree": 0}, "on_each_pair's_order": {"agree": 3, "disagree": 0}, "mean_difference": -0.0267, "mean_absolute_difference_as_percent_of_the_mean_size": 1.4, "mean_absolute_difference_in_changes_between_members_as_percent_of_their_mean_size": 11.6}, "r²SCAN-D4 against ωB97M-V": {"on_each_member's_sign": {"agree": 3, "disagree": 0}, "on_each_pair's_order": {"agree": 3, "disagree": 0}, "mean_difference": -0.163, "mean_absolute_difference_as_percent_of_the_mean_size": 4.8, "mean_absolute_difference_in_changes_between_members_as_percent_of_their_mean_size": 10.7}, "B2GP-PLYP-D3(BJ) against ωB97M-V": {"on_each_member's_sign": {"agree": 3, "disagree": 0}, "on_each_pair's_order": {"agree": 3, "disagree": 0}, "mean_difference": 0.00667, "mean_absolute_difference_as_percent_of_the_mean_size": 1.6, "mean_absolute_difference_in_changes_between_members_as_percent_of_their_mean_size": 11.6}, "CCSD(T) against ωB97M-V": {"on_each_member's_sign": {"agree": 3, "disagree": 0}, "on_each_pair's_order": {"agree": 3, "disagree": 0}, "mean_difference": 0.0, "mean_absolute_difference_as_percent_of_the_mean_size": 1.6, "mean_absolute_difference_in_changes_between_members_as_percent_of_their_mean_size": 11.6}}}, {"quantity": "the threshold at 0 K of dissociative ionisation, in eV", "methods_and_checks": ["A threshold is the least energy that an electron has to bring for the parts at rest, with no barrier or resonance calculated, and a negative one means that the step gives out energy. Single points in PySCF, in a triple-zeta basis with diffuse functions (quadruple zeta for CCSD(T)), on ωB97X-D3(BJ) structures, with a shared spin–orbit shift and, unless the value is vertical, zero-point energy. A member may never have been made. Each ion has the lowest form that any start reached. Other isomers weren't searched for, and may lie lower. The check that follows covers only the members that are marked as within it. On 16 measured thresholds of dissociative ionisation (of halomethanes, three hydrides and three carbonyls), ωB97M-V is off by a mean of 0.25 eV (2.1%), which passes the limit of 3% that was set beforehand, as do its trends."], "members": [{"member": "e⁻ + SiMe3(OMe) → SiMe2(OMe)⁺ + CH3 + 2 e⁻", "ωB97M-V": 9.9, "PBE0-D3(BJ)": 9.86, "r²SCAN-D4": 9.73, "B2GP-PLYP-D3(BJ)": 9.81, "CCSD(T)": 9.97}, {"member": "e⁻ + GeMe3(OMe) → GeMe2(OMe)⁺ + CH3 + 2 e⁻", "ωB97M-V": 9.71, "PBE0-D3(BJ)": 9.63, "r²SCAN-D4": 9.51, "B2GP-PLYP-D3(BJ)": 9.63, "CCSD(T)": 9.78}, {"member": "e⁻ + SnMe3(OMe) → SnMe2(OMe)⁺ + CH3 + 2 e⁻", "ωB97M-V": 9.46, "PBE0-D3(BJ)": 9.34, "r²SCAN-D4": 9.2, "B2GP-PLYP-D3(BJ)": 9.34, "CCSD(T)": 9.49}], "agreement": {"margin": 0.05, "all methods": {"on_each_member's_sign": {"agree": 3, "disagree": 0}, "on_each_pair's_order": {"agree": 3, "disagree": 0}}, "PBE0-D3(BJ) against ωB97M-V": {"on_each_member's_sign": {"agree": 3, "disagree": 0}, "on_each_pair's_order": {"agree": 3, "disagree": 0}, "mean_difference": -0.08, "mean_absolute_difference_as_percent_of_the_mean_size": 0.8, "mean_absolute_difference_in_changes_between_members_as_percent_of_their_mean_size": 18.2}, "r²SCAN-D4 against ωB97M-V": {"on_each_member's_sign": {"agree": 3, "disagree": 0}, "on_each_pair's_order": {"agree": 3, "disagree": 0}, "mean_difference": -0.21, "mean_absolute_difference_as_percent_of_the_mean_size": 2.2, "mean_absolute_difference_in_changes_between_members_as_percent_of_their_mean_size": 20.5}, "B2GP-PLYP-D3(BJ) against ωB97M-V": {"on_each_member's_sign": {"agree": 3, "disagree": 0}, "on_each_pair's_order": {"agree": 3, "disagree": 0}, "mean_difference": -0.0967, "mean_absolute_difference_as_percent_of_the_mean_size": 1.0, "mean_absolute_difference_in_changes_between_members_as_percent_of_their_mean_size": 9.1}, "CCSD(T) against ωB97M-V": {"on_each_member's_sign": {"agree": 3, "disagree": 0}, "on_each_pair's_order": {"agree": 3, "disagree": 0}, "mean_difference": 0.0567, "mean_absolute_difference_as_percent_of_the_mean_size": 0.6, "mean_absolute_difference_in_changes_between_members_as_percent_of_their_mean_size": 9.1}}}, {"quantity": "the threshold at 0 K of dissociative attachment, with the electron on what remains, in eV", "methods_and_checks": ["A threshold is the least energy that an electron has to bring for the parts at rest, with no barrier or resonance calculated, and a negative one means that the step gives out energy. Single points in PySCF, in a triple-zeta basis with diffuse functions (quadruple zeta for CCSD(T)), on ωB97X-D3(BJ) structures, with a shared spin–orbit shift and, unless the value is vertical, zero-point energy. A member may never have been made. Each ion has the lowest form that any start reached. Other isomers weren't searched for, and may lie lower. Thresholds of attachment aren't checked against measurements."], "members": [{"member": "e⁻ + SiMe3(OMe) → SiMe2(OMe)⁻ + CH3", "ωB97M-V": 3.03, "PBE0-D3(BJ)": 3.0, "r²SCAN-D4": 2.87, "B2GP-PLYP-D3(BJ)": 3.03, "CCSD(T)": 2.98}, {"member": "e⁻ + GeMe3(OMe) → GeMe2(OMe)⁻ + CH3", "ωB97M-V": 1.85, "PBE0-D3(BJ)": 1.88, "r²SCAN-D4": 1.67, "B2GP-PLYP-D3(BJ)": 1.89, "CCSD(T)": 1.89}, {"member": "e⁻ + SnMe3(OMe) → SnMe2(OMe)⁻ + CH3", "ωB97M-V": 1.0, "PBE0-D3(BJ)": 0.99, "r²SCAN-D4": 0.77, "B2GP-PLYP-D3(BJ)": 0.94, "CCSD(T)": 0.97}], "agreement": {"margin": 0.05, "all methods": {"on_each_member's_sign": {"agree": 3, "disagree": 0}, "on_each_pair's_order": {"agree": 3, "disagree": 0}}, "PBE0-D3(BJ) against ωB97M-V": {"on_each_member's_sign": {"agree": 3, "disagree": 0}, "on_each_pair's_order": {"agree": 3, "disagree": 0}, "mean_difference": -0.00333, "mean_absolute_difference_as_percent_of_the_mean_size": 1.2, "mean_absolute_difference_in_changes_between_members_as_percent_of_their_mean_size": 3.0}, "r²SCAN-D4 against ωB97M-V": {"on_each_member's_sign": {"agree": 3, "disagree": 0}, "on_each_pair's_order": {"agree": 3, "disagree": 0}, "mean_difference": -0.19, "mean_absolute_difference_as_percent_of_the_mean_size": 9.7, "mean_absolute_difference_in_changes_between_members_as_percent_of_their_mean_size": 3.4}, "B2GP-PLYP-D3(BJ) against ωB97M-V": {"on_each_member's_sign": {"agree": 3, "disagree": 0}, "on_each_pair's_order": {"agree": 3, "disagree": 0}, "mean_difference": -0.00667, "mean_absolute_difference_as_percent_of_the_mean_size": 1.7, "mean_absolute_difference_in_changes_between_members_as_percent_of_their_mean_size": 4.9}, "CCSD(T) against ωB97M-V": {"on_each_member's_sign": {"agree": 3, "disagree": 0}, "on_each_pair's_order": {"agree": 3, "disagree": 0}, "mean_difference": -0.0133, "mean_absolute_difference_as_percent_of_the_mean_size": 2.0, "mean_absolute_difference_in_changes_between_members_as_percent_of_their_mean_size": 4.4}}}]}